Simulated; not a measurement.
{"formula": "NdVO3", "space_group": "P-1", "property": "altermagnetism and spin splitting", "method": {"name": "r²SCAN+U (U = 1 eV on V)", "program": "our DFT code", "known_error": "Its classing of a given order agreed with a second analysis for all 137 antiferromagnets in our tests, so it is as sure as the calculated order and structure."}, "notes": ["The class leaves out the moments of the 4f electrons that are held in the core, and so holds only while those have no order of their own.", "The remaining notes are on the crystal's structure and ground state.", "Nd is calculated as trivalent, with its 4f electrons held in the core, so their moment and levels are left out. Its PAW file is pslibrary's, regenerated with an added f projector that was set by agreement with VASP.", "In our tests on oxides, the gap in r²SCAN with a U missed measured ones by 0.5 eV on average, and was about as often too wide as too narrow.", "r²SCAN+U can choose the wrong magnetic order, or give one to a crystal that really has none.", "With a U, an order of the d orbitals can distort a crystal far more than it really does."], "caution": "Some of these results are doubtful; see the notes after them.", "structure": {"cell": {"a": 5.445, "b": 5.587, "c": 7.827, "alpha": 89.75, "beta": 89.77, "gamma": 88.69}, "sites": [["Nd", "2i", 0.0072, 0.5504, 0.2501], ["Nd", "2i", 0.484, 0.0532, 0.2497], ["V", "1a", 0, 0, 0], ["V", "1b", 0, 0, 0.5], ["V", "1e", 0.5, 0.5, 0], ["V", "1h", 0.5, 0.5, 0.5], ["O", "2i", 0.0886, 0.023, 0.7545], ["O", "2i", 0.2009, 0.2878, 0.4537], ["O", "2i", 0.2104, 0.2978, 0.046], ["O", "2i", 0.2936, 0.792, 0.4543], ["O", "2i", 0.2941, 0.793, 0.0449], ["O", "2i", 0.4145, 0.5246, 0.7453]], "relaxed_in": "r²SCAN+U (U = 1 eV on V)", "starting_structure": "a calculated one from the Materials Project"}, "values": {"is_altermagnet_without_4f_moments": false, "largest_spin_moment_within_a_sphere_without_4f_moments_μB": 1.49, "best_other_order_less_best_altermagnet_meV_per_magnetic_atom": -0.3}, "ground_state": {"method": "r²SCAN+U", "program": "our DFT code", "energy_above_hull_meV_per_atom": 0, "magnetic_order_without_4f_moments": "antiferromagnetic"}, "notes_on_the_results": {"notes": ["In the calculated order, spins are parallel out to 3.86 Å, and opposed in all of the V1–V2 pairs at 3.91 Å and in all of the V3–V4 pairs at 3.91 Å. An element's sites are numbered as they come in the structure. The real crystal's pattern can be another.", "It isn't an altermagnet, since a translation takes one spin's atoms to the other's, which makes the two spins' bands the same at every k-point. Of the orders that were searched, the best altermagnet lies within 0.5 meV per V of it, which is too close to rank. That compares the best order of each sort on the structure and k-points of the search's rougher runs, and so leaves out what each gains by relaxing.", "The remaining notes are on the crystal's structure and ground state.", "The crystal's structure is within 0.1 Å of space group P2_1/m.", "The crystal's relaxation began in space group Pnma with 20 atoms in the primitive cell, and didn't keep that symmetry.", "Against the structure on which the magnetic orders were first compared, the lowest one's relaxation strains the crystal by up to 2.0% and shifts atoms by up to 0.05 Å."]}}